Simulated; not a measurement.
{"formula": "PtC8H12S4", "space_group": "P-1", "property": "band gap", "method": {"name": "HSE06, without phonons or spin–orbit coupling, but for the values that name the coupling", "program": "dft", "known_error": ""}, "notes": ["The change that spin–orbit coupling makes to the gap is from HSE06 made self-consistent with it."], "structure": {"cell": {"a": 6.905, "b": 7.147, "c": 7.448, "alpha": 61.9, "beta": 62.47, "gamma": 88.5}, "sites": [["Pt", "1a", 0, 0, 0], ["C", "2i", 0.159, 0.7505, 0.7191], ["C", "2i", 0.1665, 0.6479, 0.5823], ["C", "2i", 0.3227, 0.7501, 0.7778], ["C", "2i", 0.4861, 0.3525, 0.2942], ["H", "2i", 0.0221, 0.6574, 0.5576], ["H", "2i", 0.1684, 0.4754, 0.674], ["H", "2i", 0.3197, 0.7305, 0.4072], ["H", "2i", 0.376, 0.3409, 0.2304], ["H", "2i", 0.3855, 0.2716, 0.4875], ["H", "2i", 0.4506, 0.4747, 0.7758], ["S", "2i", 0.0566, 0.1303, 0.1992], ["S", "2i", 0.3107, 0.8665, 0.9354]], "relaxed_in": "r²SCAN+rVV10", "starting_structure": "a measured one from the Crystallography Open Database"}, "values": {"band_gap_eV": 0.67, "gap_type": "direct", "valence_top_at": "Γ", "conduction_bottom_at": "Γ", "least_direct_gap_eV": 0.67, "band_gap_with_spin_orbit_eV": 0.69, "least_direct_gap_with_spin_orbit_eV": 0.69}, "ground_state": {"method": "r²SCAN+rVV10", "program": "dft", "energy_above_hull_meV_per_atom": 89, "band_gap_eV": 0.45, "band_gap_with_spin_orbit_eV": 0.46, "magnetic_order": "none"}, "run_times": {"this_property": ["HSE06 single point with band energies (25 atoms, 4×4×4 k-mesh, bands at 1 k-point): 24 s on 32 vCPUs (AMD EPYC).", "HSE06 single point (25 atoms, 4×4×4 k-mesh): 24 s on 32 vCPUs (AMD EPYC).", "HSE06 single point (25 atoms, 3×3×3 k-mesh): 14 s on 16 vCPUs (AMD EPYC).", "HSE06+SOC single point (25 atoms, 3×3×3 k-mesh): 74 s on 16 vCPUs (AMD EPYC).", "Together these used 49 vCPU-minutes."]}}